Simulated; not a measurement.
{"formula": "LiMgSeI", "space_group": "R3m", "property": "refractive index and optical absorption", "method": {"name": "r²SCAN+rVV10 by independent particles, moved to HSE06's gap, without excitons, local fields, phonons or spin–orbit coupling", "program": "dft", "known_error": "In our tests on 54 crystals with direct gaps over 1.2 eV, it missed the refractive index measured below the gap by 3% on average, while Abbe numbers were about a quarter too high, and absorption near the edge was often only half the measured."}, "notes": ["The remaining notes are on the crystal's structure and ground state.", "The gap in r²SCAN+rVV10 is typically 20 to 30% too narrow, by our tests.", "With spin–orbit coupling a gap in r²SCAN+rVV10 is usually too narrow, so it needn't be nearer the real one than the gap without."], "caution": "Some of these results are doubtful; see the notes after them.", "values": {"refractive_index_at_long_wavelengths": 1.97, "electronic_permittivity": 3.87, "refractive_index_at_589_nm": 2.03, "refractive_index_at_589_nm_by_polarisation": {"across c": 2.04, "along c": 2.02}, "birefringence_at_long_wavelengths": 0.011, "birefringence_at_589_nm": 0.014, "abbe_number": 21, "onset_of_direct_absorption_at_1_per_μm_eV": 4.05, "onset_above_band_gap_eV": 0.03, "onset_of_direct_absorption_at_10_per_μm_eV": 4.86, "direct_absorption_at_589_nm_per_μm": 0, "efficiency_of_an_ideal_solar_cell_0.5_μm_thick_by_direct_absorption_percent": 0.0}, "structure": {"cell": {"a": 4.271, "c": 21.583}, "sites": [["Li", "3a", 0, 0, 0], ["Mg", "3a", 0, 0, 0.4798], ["Se", "3a", 0, 0, 0.115], ["I", "3a", 0, 0, 0.6121]], "relaxed_in": "r²SCAN+rVV10", "starting_structure": "a calculated one from the Alexandria database"}, "ground_state": {"method": "r²SCAN+rVV10", "program": "dft", "energy_above_hull_meV_per_atom": 62, "magnetic_order": "none"}, "notes_on_the_results": {"notes": ["Every transition is moved up by 0.38 eV, which makes the least direct gap 4.03 eV, as in HSE06. That is also its band gap.", "The transition across r²SCAN+rVV10's least direct gap, at Γ, is allowed: its Kane energy 2|p|²/m is 7.62 eV, as a mean over polarisations (11 across c and 0.00 along c). That is summed over the 2 transitions within about 0.03 eV of the lowest. Another strong transition lies only 0.05 eV higher, and isn't counted.", "The polarisations' onsets lie close together: their spread, from where one reaches 1 per μm to where all do, is 0.05 eV.", "Up to 11 eV, the mean ε₂, smoothed by 0.1 eV, has peaks of 6.9 at 7.4 eV and 8.8 at 8.1 eV.", "Spin–orbit coupling, which is left out, narrows the least direct gap by 0.20 eV, and may move the onsets by as much.", "The onsets share the error of HSE06's gap. In our tests on crystals other than halides to which it gave 4 to 6 eV, HSE06 missed 14 measured band gaps by 0.4 eV on average, nearly always too narrow, and 28 edges of absorption by as much, either way."]}, "run_times": {"this_property": ["HSE06 single point with band energies (4 atoms, 49 k-points, bands at 2 k-points): 6 s on 16 vCPUs (AMD EPYC).", "r²SCAN+rVV10 single point with independent-particle optics (4 atoms, 196 k-points, 44 bands, k·p interpolation between the k-points): 30 s on 4 vCPUs (Intel Xeon).", "r²SCAN+rVV10 single point with independent-particle optics (4 atoms, 196 k-points, 1 k-point for the optics, 11 empty bands): 20 s on 4 vCPUs (Intel Xeon).", "Together these used 4.9 vCPU-minutes."]}}